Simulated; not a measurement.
{"formula": "Mn2FeSi", "space_group": "Pmmm", "property": "magnetocrystalline anisotropy and orbital moments", "method": {"name": "r²SCAN with spin–orbit coupling, in the projected form, by second variation, summed by tetrahedra", "program": "dft", "known_error": "On 20 ferromagnetic metals in our tests, given their measured structures and orders, it had the measured easy direction for 16 and the anisotropy constant within a factor of two for 10, but another order can reverse its sign. r²SCAN has no unique form for spins that can tilt. On 60 random magnets with small cells, in the DFT code but with smearing, older PAW data and coarser k-meshes, the spin–orbit part in its multicollinear form, which we trust less, differed from the projected form's by a median of 21%, and had the other sign for 6. In the projected form, second variation came within 10% of self-consistent runs for 56 of the 58 of those that had both."}, "notes": ["These values belong to the calculated collinear order, which may well not be the real one, and another order would have others.", "The anisotropy is for 0 K, and includes the dipolar energy. We haven't tested the orbital moments against measurements.", "The remaining notes are on the crystal's structure and ground state.", "r²SCAN puts the magnetic metals Cr, Fe and Co too low in energy beside many of their compounds, so one that has been made can seem unstable, most of all where that element is among its competing phases.", "r²SCAN can give a metal moments that are too large, or that the real one lacks, and can choose the wrong order.", "r²SCAN's large moments on Mn made several metals' volumes over 5% too large in our tests."], "caution": "The crystal's structure or ground state is in some doubt; see the notes after the results.", "values": {"anisotropy_constant_MJ_per_m3": 0.22, "anisotropy_energy_meV_per_magnetic_atom": 0.022, "easy_axis": "a", "hard_axis": "b", "direction_is_clear_of_the_k_point_error": true, "orbital_moments_μB": {"spins along a": {"Mn1": 0.012, "Mn2": 0.014, "Fe": 0.043}, "spins along c": {"Mn1": 0.014, "Mn2": 0.011, "Fe": 0.041}}}, "structure": {"cell": {"a": 3.627, "b": 3.794, "c": 3.528}, "sites": [["Mn", "1a", 0, 0, 0], ["Mn", "1f", 0.5, 0.5, 0], ["Fe", "1d", 0.5, 0, 0.5], ["Si", "1g", 0, 0.5, 0.5]], "relaxed_in": "r²SCAN", "starting_structure": "a calculated one from the Alexandria database"}, "ground_state": {"method": "r²SCAN", "program": "dft", "energy_above_hull_meV_per_atom": 52, "magnetic_order": "antiferromagnetic"}, "notes_on_the_results": {"notes": ["In the calculated order, spins are parallel out to 2.53 Å, and opposed in half of the Fe–Mn2 pairs at 2.59 Å and in half of the Mn1–Mn2 pairs at 2.62 Å. An element's sites are numbered as they come in the structure. The real crystal's pattern can be another.", "Spin–orbit coupling is added to the collinear state by second variation. In r²SCAN the spin moments within atomic spheres are Mn1 ±2.95, Mn2 ±3.09, Fe ±2.27, Si ±0.08 μB. The magnetic atoms are taken to be those of Mn1, Mn2 and Fe.", "The easiest direction is a. Spins along c cost 0.0222 meV per magnetic atom more, and along b, the hardest, 0.0409. The barrier between the first two is K = 0.220 MJ/m³, to within about 0.014 from the k-points and how they are summed.", "In meV per magnetic atom, the energy along c less that along a is made of +0.0248 from spin–orbit coupling in second variation with smearing, +0.0006 from removing the smearing and −0.0032 from the dipolar fields between the atoms (without a sample's shape). Half the change in each element's spin–orbit energy is Mn +0.0000, Fe +0.0253, Si −0.0008. That splits what two elements cause together equally between them, and would add up to the first part if second order were exact.", "Orbital moments are means over a site's atoms, projected on orthogonalised (Löwdin) atomic orbitals, in second variation, and positive where parallel to the atom's spin.", "The dipolar part is summed over the spin density of the run without spin–orbit coupling. It leaves out each atom's field on itself, taking an atom to be all the points that lie nearest to it.", "In its projected form, r²SCAN sees the spin density only along the direction that is being tested, so a tilt of the spins away from that direction has no exchange field.", "The finest k-mesh has 3,456 points. The directions' energies are summed on it by tetrahedra, which have no smearing but converge more slowly with the k-mesh. The density, the spin and orbital moments and the elements' shares have a Gaussian smearing of 0.1 eV. The PAW data and the cutoff, of 561 eV, are the defaults of the DFT code.", "The remaining notes are on the crystal's structure and ground state.", "The crystal's relaxation moved far from the starting structure.", "In its magnetic order, a distortion shifts atoms by up to 0.07 Å, which is averaged out in the structure that is given."]}, "run_times": {"this_property": ["r²SCAN single point (8 atoms, 432 k-points, spin-polarised): 63 s on 4 vCPUs (Intel Xeon).", "NumPy and SciPy, dipolar sum over the spin density: 7 s on 4 vCPUs (Intel Xeon).", "r²SCAN single point with force-theorem magnetic anisotropy, continued from the converged state (8 atoms, 432 k-points, 3,456-point k-mesh for the non-self-consistent bands, spin-polarised): 16 min on 4 vCPUs (Intel Xeon).", "Together these used 67 vCPU-minutes."]}}